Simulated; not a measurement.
{"formula": "MgNiSn", "space_group": "Pnma", "property": "orbital make-up of the electronic states", "method": {"name": "r²SCAN, with Löwdin's projections of the states", "program": "our DFT code", "known_error": "In our tests on 61 crystals, our DFT code and VASP agreed within 0.05 eV on a centre and 1 point on a share nine times in ten, but another choice of orbitals often changes a share by 10 to 60% of itself, and typically moves a centre by 0.1 eV, or by 0.3 for an early metal's d and 0.7 for a metal's p."}, "notes": ["Our DFT code projects the states on free atoms' orbitals, made orthogonal by Löwdin's method, and our own script averages over energy, so counts and shares are approximate.", "A shell's centre is the mean energy of the middle 80% of its filled states, over all its element's atoms, and its marks are the means around their 10% and 90% points. Its count includes its share of the bonds, so a formally empty shell has one too.", "Energies are from the Fermi level, and states are counted down to −12 eV, or −17 for Sn 5s and Sn 5p. A shell may have gaps between its marks, so its centre is a mean and needn't be a level. Weight in a distant band can pull a mark far out, and the centre too.", "Densities of states are of both spins, and are converged to about 5%, except beside narrow peaks and in dips. Those at the Fermi level are averaged over about 0.1 eV, so beside a steep edge they take in its tail.", "The rest of the states lies in shells that aren't named, such as most elements' outer s, or in no orbital, as between the atoms. Most metals' empty p shells aren't projected on, so their neighbours' counts and shares take in part of that weight.", "These states are calculated without spin–orbit coupling, which would split Sn 5p."], "values": {"filled_shells": {"Ni 3d": {"electrons_per_atom": 9.0, "centre_eV": -2.01, "lower_mark_eV": -3.2, "upper_mark_eV": -1.0}, "Sn 5s": {"electrons_per_atom": 1.6, "centre_eV": -7.9, "lower_mark_eV": -9.5, "upper_mark_eV": -3.7}, "Sn 5p": {"electrons_per_atom": 3.5, "centre_eV": -3.1, "lower_mark_eV": -5.4, "upper_mark_eV": -0.7}}, "states_at_the_fermi_level_per_eV_per_atom": 0.4, "mean_states_per_eV_per_atom_in_ranges_from_the_fermi_level": {"−1.5 to 0 eV": 0.66, "−0.3 to 0 eV": 0.42, "0 to 0.3 eV": 0.42, "0 to 1.5 eV": 0.34}, "shares_at_the_fermi_level_percent": {"Sn 5p": 43, "Ni 3d": 40, "Sn 5s": 4, "the rest": 14}, "states_at_the_fermi_level_per_eV_per_atom_of_its_element": {"Ni 3d": 0.47, "Sn 5s": 0.047, "Sn 5p": 0.51}}, "structure": {"cell": {"a": 8.437, "b": 4.282, "c": 6.132}, "sites": [["Mg", "4c", 0.1109, 0.25, 0.2125], ["Ni", "4c", 0.3877, 0.25, 0.982], ["Sn", "4c", 0.1487, 0.25, 0.7212]], "relaxed_in": "r²SCAN", "starting_structure": "a calculated one from the Alexandria database"}, "ground_state": {"method": "r²SCAN", "program": "our DFT code", "energy_above_hull_meV_per_atom": 0, "magnetic_order": "none"}, "notes_on_the_results": {"notes": ["Within 1.5 eV of the Fermi level the density of states, per eV and atom and averaged over about 0.1 eV, is highest (1.67) at the lower end of that range. Within 1.5 eV of the Fermi level it is lowest (0.24) at +1.35 eV."]}, "run_times": {"this_property": ["Our DFT code, r²SCAN single point with density of states (12 atoms, 240 k-points, 1,320-point k-mesh for the density of states): 32 s on 16 vCPUs (AMD EPYC)."]}}